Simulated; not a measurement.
{"title": "First ligand exchange, on Ge(100)-(2×1), with one OH and one H on each dimer, and every OH on the same side of the row: Hf(NEtMe)₄ binds at O–H and loses NEtMe as HNEtMe", "sort": "first ligand exchange", "process": "Steps of this sort occur in a precursor's half-cycle of atomic layer deposition. These molecules and this surface are one of many combinations that were calculated for comparison, and need not be a working process.", "equation": "O–H* + Hf(NEtMe)₄ → O–Hf(NEtMe)₃* + HNEtMe", "notation": "A star marks what is bound to the surface. NEtMe is ethylmethylamido.", "surface": "Ge(100)-(2×1), with one OH and one H on each dimer, and every OH on the same side of the row", "molecules": ["Hf(NEtMe)₄, tetrakis(ethylmethylamido)hafnium (TEMAH)", "HNEtMe, ethylmethylamine"], "series": [{"series": "on several surfaces: Hf(NEtMe)₄ binds at X–H and loses NEtMe as HNEtMe", "what_changes": "the surface", "here": "Ge(100)-(2×1), with one OH and one H on each dimer, and every OH on the same side of the row"}, {"series": "on Ge(100)-(2×1), with one OH and one H on each dimer, and every OH on the same side of the row: HfL₄ binds at O–H and loses L as HL", "what_changes": "the ligand L", "here": "NEtMe"}], "method": {"slab": "The slab was cut from the bulk crystal, with 7 atomic layers and an H-capped back. The lowest 2 layers and their H are held. The best arrangements from annealing with the learned potential PET-MAD-S were at most 0.01 eV lower in DFT. The cell has r²SCAN+rVV10's own lattice constants. For this record DFT relaxed all but the 32 held atoms of the slab's 84 (Ge₅₆H₂₄O₄), in a periodic cell of 11.31 by 11.31 Å at 90° (1.28 nm²) that is 32.5 Å high.", "dft": "Plane-wave PAW DFT in our DFT code, with a cutoff of 540 eV (around which the plane waves fade out), a 2×2 mesh of k-points shifted from Γ by 0.5 and 0.5 of a step, Gaussian smearing of 0.01 eV and a dipole correction. Each gas is one molecule in a box, at the same cutoff. Structures were converged on r²SCAN+rVV10's own forces, to 0.03 eV/Å unless a doubt says otherwise, by our optimiser, in which a learned potential only chooses the next point. Each energy is then a single point with a search for lower electronic states, magnetic ones included. The values in HSE06-D3(BJ), rev-vdW-DF2 and RPBE are such single points on r²SCAN+rVV10's structures, and not those methods' own minima or saddles. RPBE has no dispersion term, so can put a state that dispersion binds, as it does a large adsorbed molecule, far too high.", "search": "Paths were searched with the potential PET-MAD (PET-MAD-S 1.6, learned from r²SCAN without spin), with D3(BJ) added. From 6 choices of reacting atoms it relaxed 303 poses with the bonds half made, tried to climb from 38 of them to saddles, and drove the bonds from 20 other starts, and found 45 paths, repeats included. The choices were of these sorts: at an OH bonded to one Ge, with that group's own hydrogen; at an OH bonded to one Ge, with that group's own hydrogen, from a start that also touches an OH bonded to one Ge. A second learned potential made 192 further searches for saddles and relaxed 200 poses of the adsorbed gas. The path that is given began as the second potential's proposal. One of the lowest paths was then tried in DFT. A lower path, or another reaction altogether, may exist. Any barrier between the gas and the path's start wasn't searched for in DFT.", "clusters": "A value “on a cluster” is the slab's in HSE06-D3(BJ), plus the named method's less HSE06-D3(BJ)'s on C12H44Ge5HfN4O3, which is cut from each structure around the reacting atoms, with H on its 9 cut bonds. A gas is its own cluster. Those runs are our DFT code's, all-electron and scalar-relativistic, with the functionals in x2c-TZVPPall with added diffuse functions, and with no counterpoise correction. Whatever the cluster leaves out, such as most of a molecule's binding by dispersion, stays the hybrid's. As a test of the cut, the change from r²SCAN+rVV10 to HSE06-D3(BJ) in the reaction energy differs by 0.16 eV between cluster and slab, or 10% of that value."}, "known_errors": ["This sort of step missed our check against measurements. Against 4 measured apparent activation energies, of silanes with silica's OH and of water with Al–CH₃, with zero-point terms added, r²SCAN+rVV10 was off by 0.27 eV on average (31% of their mean size), and too low in 2. On the same structures the error was 0.26 eV (30%) in HSE06-D3(BJ), 0.28 eV (33%) in rev-vdW-DF2, 0.48 eV (56%) in RPBE. Of 5 differences over 0.3 eV between those cases, r²SCAN+rVV10 had the right sign in 3, and was off by 0.45 eV (55%) on average. One reference was measured in supercritical CO₂, and one is our slope through two measured rates. No barrier of a metal precursor, or on a nitride, was checked. As a rough test of energies, one molecule's ligand exchanges in r²SCAN+rVV10 released this share of a whole cycle's measured heat, which includes the film's condensation: 72% for Al₂O₃.", "In 97 random steps of this kind, searched with one potential, a second search with twice the tries found a path more than 0.1 eV lower, or one with no barrier, in 16, where barriers averaged 0.9 eV. Three slower ones hadn't ended, and neither search can find a mechanism that wasn't among its routes.", "On our structures, mostly of non-metals, VASP's single points repeated 133 of r²SCAN+rVV10's barriers to 0.008 eV on average (1% of their mean size), and 159 reaction energies to 0.012 eV (1%). A finer k-mesh moved such values by under 0.01 eV on average (under 1%), and by 0.17 eV at most.", "Energies are electronic ones, extrapolated to no smearing, with no zero-point, thermal or entropy terms and no spin–orbit coupling. They hold for this slab and coverage, and the slab's size wasn't varied for this case."], "doubts": ["Some of these results are doubtful; see the notes after them."], "reacting_bonds": {"site_and_mechanism": "at an OH bonded to one Ge, with that group's own hydrogen, from a start that also touches an OH bonded to one Ge (as the search began, since a pair that it drew together doesn't meet on the path)", "bonds_to_form": ["H84–N88", "Hf85–O83"], "bonds_to_break": ["O83–H84"], "pairs_that_the_search_drew_together": ["Hf85–O73"], "bonds_free_to_break_or_stay": ["Hf85–N88"]}, "outcome": "No barrier was found along this path. DFT followed it downhill to the reacted state. It starts 0.38 eV below the reactants apart, with the gas's nearest atom 2.6 Å from one of the surface's. The gas can also stay whole, as the adsorbed complex, and the barrier from that is unknown. The path's largest rise is from the path's end to the products apart.", "values": [{"quantity": "barrier from the path's start to its end", "definition": "No saddle was found, in r²SCAN+rVV10. The other methods didn't test that.", "eV": {"r²SCAN+rVV10": 0.0}}, {"quantity": "largest rise", "definition": "Each method's own largest rise from one state to a later one, between the reactants and the products, among the states that it calculated, but for the adsorbed complex. In r²SCAN+rVV10 it's from the path's end to the products apart.", "eV": {"r²SCAN+rVV10": 0.7, "HSE06-D3(BJ)": 0.56, "rev-vdW-DF2": 0.48, "RPBE": 0.23, "ωB97M-V on a cluster": 0.75}, "agreement": "The slab's 3 methods with dispersion span 0.22 eV, or 31% of r²SCAN+rVV10's value."}, {"quantity": "adsorption energy", "definition": "The energy of the adsorbed complex less that of the reactants apart. It's negative where the gas binds, before it reacts. Only places near the reacting sites were searched.", "eV": {"r²SCAN+rVV10": -1.38, "HSE06-D3(BJ)": -1.44, "rev-vdW-DF2": -1.2, "RPBE": 0.76, "ωB97M-V on a cluster": -1.47}, "agreement": "The slab's 3 methods with dispersion agree on the sign, and span 0.24 eV, or 17% of r²SCAN+rVV10's value. RPBE, without dispersion, has the opposite sign to r²SCAN+rVV10."}, {"quantity": "reaction energy", "definition": "The energy of the products apart less that of the reactants apart. It's negative where the step releases energy. The surface after was relaxed from this path's end, and may not be in its lowest form.", "eV": {"r²SCAN+rVV10": -1.63, "HSE06-D3(BJ)": -1.78, "rev-vdW-DF2": -1.54, "RPBE": -0.81, "ωB97M-V on a cluster": -1.73}, "agreement": "The slab's 3 methods with dispersion agree on the sign, and span 0.24 eV, or 15% of r²SCAN+rVV10's value. RPBE, without dispersion, has the same sign as r²SCAN+rVV10."}, {"quantity": "reaction energy to the lowest product found", "definition": "The same equation's energy, to the lowest product of a separate search over sites and conformers, which a learned potential proposed and DFT relaxed. No path to that product was calculated. This case's series take this value. Its route or site, before it relaxed: at an OH bonded to one Ge, with that group's own hydrogen. In it O81 is bonded to Ge55 and Hf85; Hf85 is bonded to O81, N88, N112, N124 and C113. It's the lower of the two in r²SCAN+rVV10, but in RPBE the product of the plain reaction energy lies lower.", "eV": {"r²SCAN+rVV10": -1.68, "HSE06-D3(BJ)": -1.8, "rev-vdW-DF2": -1.54, "RPBE": -0.66}, "agreement": "The slab's 3 methods with dispersion agree on the sign, and span 0.26 eV, or 15% of r²SCAN+rVV10's value. RPBE, without dispersion, has the same sign as r²SCAN+rVV10."}, {"quantity": "reaction energy before anything leaves", "definition": "The energy of the path's end less that of the reactants apart.", "eV": {"r²SCAN+rVV10": -2.33, "HSE06-D3(BJ)": -2.34, "rev-vdW-DF2": -2.01, "RPBE": 0.23, "ωB97M-V on a cluster": -2.48}, "agreement": "The slab's 3 methods with dispersion agree on the sign, and span 0.33 eV, or 14% of r²SCAN+rVV10's value. RPBE, without dispersion, has the opposite sign to r²SCAN+rVV10."}, {"quantity": "desorption energy of what leaves", "definition": "The energy of the products apart less that of the path's end. It includes the surface's relaxation afterwards, and no barrier to it was searched for.", "eV": {"r²SCAN+rVV10": 0.7, "HSE06-D3(BJ)": 0.56, "rev-vdW-DF2": 0.48, "RPBE": -1.03, "ωB97M-V on a cluster": 0.75}, "agreement": "The slab's 3 methods with dispersion agree on the sign, and span 0.22 eV, or 31% of r²SCAN+rVV10's value. RPBE, without dispersion, has the opposite sign to r²SCAN+rVV10."}], "states": {"about": "All of these are r²SCAN+rVV10's, unless a key names another method. An atom's number is its place in the cell, and a bonded neighbour is any atom within about 1.3 times the sum of the covalent radii, which at a saddle can be a mere contact. Energies count from the surface before the step, with any arriving gas far away. Stiff vibrations are the harmonic ones above 1300 cm⁻¹, of the atoms around the reacting bonds alone. Bader's charges are left out where their basins were doubtful, and on a slab with covalent bonds between like atoms, where their signs can mislead. Löwdin's are on another scale, and are too positive by the electrons that their orbitals miss, as their mean shows. A slab's gap and edges are those of the whole thin slab at its k-points, surface states and underside included, so they aren't the material's own. Those points omit Γ, so they can overstate even the slab's gap, and serve only to compare states. Where a molecule has no bound empty level, its LUMO is a state of its box. The dipole is the whole cell's, and is positive where its positive end is on top.", "in_order": [{"state": "the surface before the step", "is": "a minimum", "lengths_Å": {"O83–H84": 0.96}, "stiff_vibrations_per_cm": [3789, 3794], "bonded_neighbours_Å": {"O73": "H74 0.96, Ge49 1.80", "O83": "H84 0.96, Ge56 1.80", "H84": "O83 0.96"}, "loewdin_charges_e": {"O73": -0.72, "O83": -0.73, "H84": 0.42, "mean of all atoms": 0.03}, "gap_eV": {"r²SCAN+rVV10": 1.4, "HSE06-D3(BJ)": 1.8}, "band_edges_from_the_vacuum_eV": {"r²SCAN+rVV10": {"highest_filled": -5.07, "lowest_empty": -3.67}, "HSE06-D3(BJ)": {"highest_filled": -5.31, "lowest_empty": -3.5}}, "dipole_e_Å": -0.13}, {"state": "the arriving gas", "is": "a molecule of HfC₁₂H₃₂N₄", "lengths_Å": {"Hf85–N88": 2.04}, "bonded_neighbours_Å": {"Hf85": "N100 2.03, N88 2.04, N124 2.05, N112 2.05", "N88": "C89 1.45, C87 1.45, Hf85 2.04"}, "loewdin_charges_e": {"Hf85": 1.3, "N88": -0.44, "mean of all atoms": 0.03}, "homo_lumo_gap_eV": {"r²SCAN+rVV10": 4.32, "HSE06-D3(BJ)": 4.78}}, {"state": "the adsorbed complex", "is": "a minimum off the path, the lowest that was found with the gas whole, which may lie at another site", "energy_eV": -1.38, "lengths_Å": {"Hf85–N88": 2.05, "Hf85–O81": 2.4, "N100–H84": 1.79}, "bonded_neighbours_Å": {"O81": "H82 0.97, Ge55 1.84, Hf85 2.40", "H84": "O83 1.00", "Hf85": "N124 2.05, N112 2.05, N88 2.05, N100 2.13, O81 2.40", "N88": "C89 1.44, C87 1.46, Hf85 2.05", "N100": "C101 1.45, C99 1.48, Hf85 2.13"}, "loewdin_charges_e": {"O81": -0.69, "H84": 0.36, "Hf85": 1.32, "N88": -0.43, "N100": -0.46, "mean of all atoms": 0.03}, "gap_eV": {"r²SCAN+rVV10": 0.82, "HSE06-D3(BJ)": 1.54}, "dipole_e_Å": -0.21, "other_bonds_since_the_reactants": "O81–Hf85 formed"}, {"state": "the path's start", "is": "no minimum, but the point from which DFT's free relaxation began, as the potential's search placed it", "energy_eV": -0.38, "lengths_Å": {"H84–N88": 3.92, "Hf85–O83": 5.02, "O83–H84": 0.96, "Hf85–O73": 5.31, "Hf85–N88": 2.04}}, {"state": "the path's end", "is": "a minimum", "energy_eV": -2.33, "lengths_Å": {"H84–N88": 1.02, "Hf85–O83": 2.01, "O83–H84": 2.27, "Hf85–O73": 4.18, "Hf85–N88": 2.46}, "bonded_neighbours_Å": {"O73": "H74 1.01, Ge49 1.78", "O83": "Ge56 1.76, Hf85 2.01", "H84": "N88 1.02", "Hf85": "O83 2.01, N100 2.03, N112 2.06, N124 2.15, N88 2.46, C101 2.85", "N88": "H84 1.02, C89 1.47, C87 1.48, Hf85 2.46"}, "loewdin_charges_e": {"O73": -0.72, "O83": -0.74, "H84": 0.33, "Hf85": 1.39, "N88": -0.36, "mean of all atoms": 0.03}, "gap_eV": {"r²SCAN+rVV10": 1.27, "HSE06-D3(BJ)": 1.79}, "dipole_e_Å": 0.2}, {"state": "the surface after the step", "is": "a minimum", "lengths_Å": {"Hf85–O83": 1.95, "Hf85–O73": 3.86}, "stiff_vibrations_per_cm": [3233], "bonded_neighbours_Å": {"O73": "H74 0.99, Ge49 1.79", "O83": "Ge56 1.77, Hf85 1.95", "Hf85": "O83 1.95, N112 2.01, N100 2.02, N124 2.07, C125 2.87"}, "loewdin_charges_e": {"O73": -0.72, "O83": -0.71, "Hf85": 1.35, "mean of all atoms": 0.03}, "gap_eV": {"r²SCAN+rVV10": 1.38, "HSE06-D3(BJ)": 1.79}, "band_edges_from_the_vacuum_eV": {"r²SCAN+rVV10": {"highest_filled": -4.62, "lowest_empty": -3.24}, "HSE06-D3(BJ)": {"highest_filled": -4.87, "lowest_empty": -3.08}}, "dipole_e_Å": 0.18}, {"state": "the leaving gas", "is": "a molecule of C₃H₉N", "lengths_Å": {"H84–N88": 1.01}, "bonded_neighbours_Å": {"H84": "N88 1.01", "N88": "H84 1.01, C89 1.45, C87 1.45"}, "loewdin_charges_e": {"H84": 0.3, "N88": -0.41, "mean of all atoms": 0.04}, "homo_lumo_gap_eV": {"r²SCAN+rVV10": 5.15, "HSE06-D3(BJ)": 5.6}}]}, "structures": {"about": "Positions in Å of the reacting groups and the atoms that hold them, with the vacuum along +z. The slab is periodic in its plane, so two bonded atoms may be printed a cell apart. The minima and saddles are r²SCAN+rVV10's.", "the path's start": "Ge49 6.19 5.10 15.28; Ge56 3.40 2.32 15.27; O73 5.76 5.62 16.95; H74 5.15 4.98 17.35; O83 3.14 3.02 16.92; H84 2.72 2.40 17.53; Hf85 3.76 4.38 21.71; C86 -0.30 3.97 21.28; C87 0.96 3.65 20.48; N88 2.10 3.27 21.30; C89 1.97 1.96 21.91; H90 -0.65 3.10 21.84; H91 -0.11 4.77 21.99; H92 -1.11 4.28 20.61; H93 1.24 4.53 19.89; H94 0.74 2.85 19.76; H95 2.88 1.70 22.46; H96 1.14 1.89 22.62; H97 1.81 1.18 21.15; C98 2.31 8.40 21.89; C99 3.57 7.53 21.88; N100 3.45 6.30 21.12; C101 3.32 6.51 19.69; H102 1.47 7.83 22.28; H103 2.06 8.75 20.89; H104 2.46 9.27 22.52; H105 4.41 8.13 21.49; H106 3.84 7.27 22.91; H107 2.36 6.97 19.40; H108 3.37 5.55 19.16; H109 4.12 7.14 19.29; C110 2.67 3.93 25.66; C111 3.22 4.89 24.61; N112 4.20 4.32 23.70; C113 5.41 3.88 24.36; H114 3.47 3.55 26.30; H115 2.18 3.08 25.19; H116 1.95 4.43 26.31; H117 2.38 5.28 24.02; H118 3.65 5.77 25.13; H119 6.15 3.58 23.62; H120 5.25 3.01 25.02; H121 5.85 4.68 24.98; C122 6.77 5.51 21.22; C123 6.69 4.09 20.66; N124 5.35 3.53 20.72; C125 5.30 2.25 20.05; H126 7.81 5.85 21.24; H127 6.40 5.56 22.25; H128 6.19 6.20 20.61; H129 7.38 3.44 21.22; H130 7.05 4.10 19.62; H131 6.02 1.54 20.49; H132 5.53 2.33 18.98; H133 4.30 1.80 20.14", "the path's end": "Ge49 6.24 5.11 15.32; Ge56 3.41 2.25 15.37; O73 5.98 5.66 16.99; H74 5.52 4.98 17.58; O83 3.06 2.60 17.06; H84 1.19 1.62 17.91; Hf85 2.93 3.50 18.85; C86 -1.07 3.90 18.76; C87 -0.23 3.02 17.86; N88 0.81 2.27 18.60; C89 0.22 1.42 19.64; H90 -1.73 3.32 19.39; H91 -0.44 4.53 19.39; H92 -1.70 4.56 18.15; H93 0.29 3.63 17.11; H94 -0.86 2.31 17.32; H95 0.99 0.75 20.03; H96 -0.16 2.03 20.46; H97 -0.61 0.83 19.23; C98 0.64 7.29 19.18; C99 1.79 6.40 19.68; N100 2.26 5.41 18.74; C101 2.74 6.00 17.50; H102 -0.22 6.70 18.87; H103 0.95 7.90 18.33; H104 0.33 7.97 19.97; H105 2.62 7.06 19.97; H106 1.47 5.89 20.59; H107 1.93 6.46 16.92; H108 3.19 5.23 16.85; H109 3.52 6.75 17.67; C110 1.41 2.35 22.76; C111 1.96 3.34 21.72; N112 2.95 2.80 20.79; C113 4.02 2.10 21.46; H114 2.18 2.09 23.49; H115 1.06 1.43 22.29; H116 0.58 2.81 23.30; H117 1.12 3.74 21.14; H118 2.38 4.20 22.28; H119 4.80 1.83 20.75; H120 3.68 1.16 21.93; H121 4.48 2.71 22.26; C122 5.05 5.68 20.48; C123 5.79 4.49 19.90; N124 5.05 3.80 18.84; C125 5.91 2.74 18.33; H126 5.68 6.18 21.23; H127 4.13 5.38 20.98; H128 4.80 6.40 19.70; H129 6.05 3.79 20.70; H130 6.75 4.84 19.48; H131 6.09 1.93 19.07; H132 6.90 3.13 18.07; H133 5.48 2.28 17.44"}, "notes_on_the_results": {"doubts": ["In the adsorbed complex the molecule comes within 3.0 Å of its periodic image, so the values are those of a crowded layer."]}, "run_times": ["search for the step's paths with the learned potential PET-MAD and D3(BJ) (133 atoms): 8,681 s on 16 vCPUs (AMD EPYC).", "first guesses at the step's saddles with the learned potential PET-MAD and D3(BJ) (133 atoms): 932 s on 16 vCPUs (AMD EPYC).", "searches for saddles and their ends with a learned potential, and not DFT, 3 runs (133 atoms): 15 to 156 s each on one shared H100.", "turning groups about their bonds, with no energies: 3 s on 4 vCPUs (AMD EPYC).", "relaxations with a learned potential, and not DFT, 2 runs (120 to 133 atoms): 47 to 54 s each on one shared H100.", "checks of the proposed structures with the learned potential PET-MAD and D3(BJ), 2 runs (133 atoms): 85 to 953 s each on 8 vCPUs (AMD EPYC).", "r²SCAN+rVV10 relaxation in our DFT code, with the learned potential PET-MAD choosing the steps, 10 runs (84 to 133 atoms): 90 to 688 s each on 16 vCPUs (AMD EPYC).", "r²SCAN+rVV10 single point in our DFT code, with a search for lower electronic states, 12 runs (84 to 133 atoms): 169 to 550 s each on 16 vCPUs (AMD EPYC, Intel Xeon).", "r²SCAN+rVV10 relaxation of a molecule in our DFT code, with the learned potential PET-MAD choosing the steps (49 atoms): 60 s on 16 vCPUs (AMD EPYC).", "r²SCAN+rVV10 single point of a molecule in our DFT code, with a search for lower electronic states (49 atoms): 68 s on 16 vCPUs (AMD EPYC).", "r²SCAN+rVV10 search for saddles and their ends in our DFT code, with the learned potential PET-MAD choosing the steps (133 atoms): 1,176 s on 16 vCPUs (AMD EPYC).", "search for the lowest product with the learned potential PET-MAD and D3(BJ) (133 atoms): 670 s on 16 vCPUs (AMD EPYC).", "r²SCAN+rVV10 relaxation of a molecule in our DFT code, with the learned potential PET-MAD choosing the steps, 2 runs (13 atoms): 31 to 43 s each on 8 vCPUs (AMD EPYC, Intel Xeon).", "r²SCAN+rVV10 single point of a molecule in our DFT code, with a search for lower electronic states, 2 runs (13 atoms): 27 to 71 s each on 8 vCPUs (AMD EPYC, Intel Xeon).", "rev-vdW-DF2 single point in our DFT code, with a search for lower electronic states, 2 runs (84 to 120 atoms): 105 to 262 s each on 16 vCPUs (AMD EPYC).", "RPBE single point in our DFT code, with a search for lower electronic states, 2 runs (84 to 120 atoms): 109 to 184 s each on 16 vCPUs (AMD EPYC).", "HSE06-D3(BJ) single point in our DFT code, with a search for lower electronic states, 2 runs (84 to 120 atoms): 25 to 37 s each on one H200.", "ωB97M-V single point in our DFT code, with a search for lower electronic states (120 atoms): 79 s on one H200.", "rev-vdW-DF2 single point of a molecule in our DFT code, with a search for lower electronic states (49 atoms): 34 s on 16 vCPUs (AMD EPYC).", "RPBE single point of a molecule in our DFT code, with a search for lower electronic states (49 atoms): 22 s on 16 vCPUs (AMD EPYC).", "HSE06-D3(BJ) single point of a molecule in our DFT code, with a search for lower electronic states (49 atoms): 12 s on one H200.", "rev-vdW-DF2 single point of a molecule in our DFT code, with a search for lower electronic states (13 atoms): 27 s on 8 vCPUs (Intel Xeon).", "RPBE single point of a molecule in our DFT code, with a search for lower electronic states (13 atoms): 16 s on 8 vCPUs (Intel Xeon).", "HSE06-D3(BJ) single point of a molecule in our DFT code, with a search for lower electronic states (13 atoms): 33 s on 8 vCPUs (Intel Xeon).", "rev-vdW-DF2 single points on 3 structures in our DFT code, with a search for lower electronic states (133 atoms): 911 s on 16 vCPUs (AMD EPYC).", "RPBE single points on 3 structures in our DFT code, with a search for lower electronic states (133 atoms): 671 s on 16 vCPUs (AMD EPYC).", "HSE06-D3(BJ) single points on 3 structures in our DFT code, with a search for lower electronic states (133 atoms): 79 s on one H200.", "r²SCAN+rVV10 force constants by finite differences in our DFT code, 5 runs (49 to 133 atoms): 882 to 3,362 s each on 16 vCPUs (AMD EPYC, Intel Xeon).", "r²SCAN+rVV10 force constants by finite differences in our DFT code (13 atoms): 217 s on 8 vCPUs (AMD EPYC).", "single points of a molecule or a capped cluster in HSE06-D3(BJ), ωB97M-V, r²SCAN+rVV10, in a triple-zeta basis, in our DFT code, 3 runs (13 to 49 atoms): 19 to 159 s each on 8 vCPUs (AMD EPYC, Intel Xeon).", "single points of a molecule or a capped cluster in HSE06-D3(BJ), ωB97M-V, r²SCAN+rVV10, in a triple-zeta basis, in our DFT code, 3 runs (56 to 69 atoms): 115 to 197 s each on 16 vCPUs (AMD EPYC)."]}